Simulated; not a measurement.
{"material": "amorphous Y₄₇Hf₃₂Sc₂₁ oxide", "family": "amorphous high-κ oxides", "design": {"base": "Y", "second": "Sc", "second_percent": 21, "third": "Hf", "third_percent": 32, "fourth": null, "fourth_percent": 0, "nitrogen": 0}, "nominal_atomic_percent": {"Hf": 12.03, "O": 62.41, "Sc": 7.89, "Y": 17.67}, "method": "The learned potential PET-MAD-S 1.6 cooled 6 melts of about 102 atoms (starting temperature 4300 to 4500 K) at 95 to 98 K/ps, with its pressure corrected to DFT's, to 45% of their starting temperature, and then to 300 K in a few ps. r²SCAN+rVV10 then relaxed each glass's atoms and volume at 0 K. Springs kept the hot anions from pairing. So fast a quench leaves more disorder than a real glass has, and the composition may really crystallise or unmix. VASP then calculated the cells in r²SCAN+rVV10 at one k-point, without spin. A cell counts as relaxed if no force is over 0.15 eV/Å. A learned potential proposes how the ions follow a strain or a field, and directions in which it slides are pinned. That can leave one cell's modulus a fifth too high. The moduli are Voigt's averages, an upper bound. Neighbours are counted within 1.32 times the cation's usual distance to its three nearest anions, and their means are over the cations. The mean bond length averages each kind of bond's median. The formation energy is from the elements' crystals and molecules, whose runs had their own cutoff and k-meshes, with no correction. The electrons' responses are plain r²SCAN's. The spectrum is of independent electrons on a finer mesh, with the empty bands raised by HSE06's shift. Tauc's line is fitted where α is 30,000 to 200,000 per cm, and no gap is given where it ends well below the cells' lowest transitions. The index is at 633 nm, from ε∞ in a finite field, with that spectrum's dispersion.", "check_against_measurements": {"summary": "Against measurements on dense films and bulk glasses of oxides and oxynitrides, this method's mean error, and its root-mean-square error in a change, were: density 1% low and 5% (45 cases); Young's modulus 18% low and 21% (29 cases); index 1% high and 3% (34 cases); dielectric constant κ 3% low and 37% (76 cases); Tauc gap 13% low and 23% (31 cases, and 1 with no value). Over amorphous materials of all sorts, they were 1% high and 2% for 50 bond lengths, and 1% high and 13% for 53 coordination numbers. No formation energy or thermal conductivity was compared.", "properties": {"density": {"bar": "met", "least_change_taken_as_resolved": "12%"}, "Young's modulus": {"bar": "missed, with an error in a change of 21% (23% among films), against a bar of 11% and 64% for predicting no change", "least_change_taken_as_resolved": "26%"}, "refractive index": {"bar": "missed, with an error in a change of 4.1% among films, against a bar of 3.5% and 19% for predicting no change", "least_change_taken_as_resolved": "7%"}, "dielectric constant κ": {"bar": "missed, with an error in a change of 37% (45% among films), against a bar of 15% and 90% for predicting no change", "least_change_taken_as_resolved": "57%"}, "Tauc gap": {"bar": "missed, with an error in a change of 23%, against a bar of 9% and 39% for predicting no change", "least_change_taken_as_resolved": "26%"}, "mean bond length": {"bar": "missed, with an error in a change of 2.7% among films, against a bar of 2% and 22% for predicting no change", "least_change_taken_as_resolved": "4%"}, "mean coordination number": {"bar": "missed, with an error in a change of 13% (15% among films), against a bar of 10% and 69% for predicting no change", "least_change_taken_as_resolved": "17%"}}}, "density_g_per_cm3": {"mean": 6.442, "standard_error": 0.044, "cells": 6}, "youngs_modulus_gpa": {"mean": 139.277, "standard_error": 3.574, "cells": 6}, "refractive_index": {"mean": 2.047, "standard_error": 0.006, "cells": 4}, "static_dielectric_constant": {"mean": 18.735, "standard_error": 0.334, "cells": 4}, "tauc_gap_ev": {"mean": 5.447, "standard_error": 0.041, "cells": 4}, "mean_coordination": {"mean": 6.306, "standard_error": 0.06, "cells": 6}, "mean_bond_length_angstrom": {"mean": 2.2, "standard_error": 0.002, "cells": 6}, "formation_energy_ev_per_atom": {"mean": -3.815, "standard_error": 0.006, "cells": 6}, "reuss_lower_bound_on_youngs_modulus_gpa": 122.127, "neighbours": {"Hf": {"O": {"number": 6.137, "median_distance_angstrom": 2.097}}, "O": {"Hf": {"number": 1.179, "median_distance_angstrom": 2.097}, "Sc": {"number": 0.732, "median_distance_angstrom": 2.101}, "Y": {"number": 1.889, "median_distance_angstrom": 2.301}}, "Sc": {"O": {"number": 5.792, "median_distance_angstrom": 2.101}}, "Y": {"O": {"number": 6.648, "median_distance_angstrom": 2.301}}}, "spectrum": {"note": "Near and below the gap it includes the defect states that so fast a quench leaves.", "photon_energy_ev": [4.4, 4.9, 5.4, 5.9, 6.4, 6.9, 7.4, 7.9, 8.4], "epsilon_2": [0.0, 0.003, 0.035, 0.308, 1.169, 2.532, 3.96, 4.792, 5.14]}, "notes_on_the_results": {"remarks": ["HSE06's highest filled and lowest empty levels at Γ, which may be a defect's, lie 5.13, 5.41, 4.71, 5.58 eV apart in the cells. It puts the six levels on each side of the gap 1.14 eV further apart, on average, than r²SCAN does.", "Tauc's line is fitted to the cells' mean r²SCAN spectrum of independent electrons, raised by that much, where α is 30,000 to 200,000 cm⁻¹. α first reaches 10,000 cm⁻¹ at 5.60 eV and 100,000 cm⁻¹ at 6.25 eV.", "The cells' own indices are 2.044, 2.046, 2.062, 2.036, and those cells' mean density is 6.401 g/cm³."]}, "run_times": ["melt and quench on the learned potential PET-MAD-S 1.6 (with VASP's single points, to correct its pressure), 6 runs (101 to 104 atoms): 7,435 to 10,806 s each on 4 vCPUs (AMD EPYC).", "r²SCAN+rVV10 relaxation in VASP, 6 runs (101 to 104 atoms): 522 to 2,285 s each on 16 vCPUs (AMD EPYC, Intel Xeon).", "r²SCAN response to a field in VASP, 4 runs (101 atoms): 1,221 to 2,786 s each on 16 vCPUs (AMD EPYC, Intel Xeon).", "r²SCAN+rVV10 force constants in VASP, 4 runs (101 atoms): 720 to 1,327 s each on 16 vCPUs (AMD EPYC, Intel Xeon).", "r²SCAN+rVV10 elastic constants in VASP, 6 runs (101 to 104 atoms): 1,027 to 1,600 s each on 16 vCPUs (AMD EPYC, Intel Xeon).", "HSE06 levels in VASP, 4 runs (101 atoms): 280 to 375 s each on 16 vCPUs (AMD EPYC, Intel Xeon).", "r²SCAN optical spectrum in VASP, 4 runs (101 atoms): 731 to 1,189 s each on 16 vCPUs (AMD EPYC, Intel Xeon)."]}